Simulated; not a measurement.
{"formula": "C10H10BrO5P", "space_group": "P-1", "property": "relaxed structure and formation energy", "method": {"name": "r²SCAN+rVV10", "program": "dft", "known_error": "On molecular and organic crystals with hydrogen in our tests, none with a Hubbard U, it put 14 formation energies 0.1 eV per atom below their measured enthalpies, and made volumes 5% too small, on average. Its competing phases and elements may have used any of our builds. Put on one zero, their energies agreed within 0.13 meV per atom in nine of ten, but about one magnetic run in fifty ended in another state."}, "notes": ["The hull is built from a list of measured and predicted phases of these elements, in the same method. Most of those were relaxed by a learned potential and then loosely by DFT, which in a few left the potential's cell as it was.", "The formation energy leaves out zero-point energy, which matters with so much hydrogen.", "The cohesive energy is relative to free atoms, and not to free molecules.", "An organic compound can lie far above the hull and still keep, since its bonds change only over high barriers.", "The groups are judged by their atoms' distances, and leave out bonds to metals.", "A label such as C1 counts that element's sites, in the structure's order.", "Our list of phases has no other structure of this formula, so none was compared.", "In a crystal of molecules, the gap in r²SCAN+rVV10 was typically 35 to 45% narrower than by G₀W₀ in our tests."], "structure": {"cell": {"a": 7.07, "b": 7.77, "c": 10.569, "alpha": 68.85, "beta": 83.3, "gamma": 84.66}, "sites": [["C", "2i", 0.0175, 0.109, 0.1736], ["C", "2i", 0.076, 0.7078, 0.4533], ["C", "2i", 0.0886, 0.752, 0.5699], ["C", "2i", 0.0839, 0.2639, 0.3388], ["C", "2i", 0.1345, 0.2107, 0.2302], ["C", "2i", 0.2323, 0.7063, 0.3617], ["C", "2i", 0.2674, 0.7981, 0.59], ["C", "2i", 0.3288, 0.2494, 0.1617], ["C", "2i", 0.4072, 0.7491, 0.3868], ["C", "2i", 0.4255, 0.7959, 0.4998], ["H", "2i", 0.0607, 0.3269, 0.5653], ["H", "2i", 0.0831, 0.9777, 0.7484], ["H", "2i", 0.111, 0.4326, 0.9087], ["H", "2i", 0.1108, 0.0199, 0.1305], ["H", "2i", 0.1936, 0.3318, 0.364], ["H", "2i", 0.2186, 0.6729, 0.2722], ["H", "2i", 0.2874, 0.8297, 0.6787], ["H", "2i", 0.3892, 0.8436, 0.9709], ["H", "2i", 0.4372, 0.1715, 0.4818], ["H", "2i", 0.451, 0.6125, 0.8557], ["P", "2i", 0.1167, 0.7381, 0.9627], ["O", "2i", 0.0252, 0.3359, 0.9077], ["O", "2i", 0.226, 0.5875, 0.9211], ["O", "2i", 0.2485, 0.8557, 1.0023], ["O", "2i", 0.3998, 0.1729, 0.082], ["O", "2i", 0.4183, 0.3687, 0.1929], ["Br", "2i", 0.3759, 0.2576, 0.7343]], "relaxed_in": "r²SCAN+rVV10", "before_relaxation": {"source": "a measured one from the Crystallography Open Database", "space_group": "P-1", "cell": {"a": 7.105, "b": 7.87, "c": 10.731, "alpha": 70.76, "beta": 82.91, "gamma": 85.12}, "sites": [["C", "2i", 0.0181, 0.1171, 0.1722], ["C", "2i", 0.07, 0.7122, 0.4526], ["C", "2i", 0.0848, 0.7454, 0.5717], ["C", "2i", 0.0869, 0.274, 0.3354], ["C", "2i", 0.1354, 0.2202, 0.2276], ["C", "2i", 0.2251, 0.7168, 0.3594], ["C", "2i", 0.2641, 0.7854, 0.5939], ["C", "2i", 0.3302, 0.2576, 0.1591], ["C", "2i", 0.4005, 0.7546, 0.3858], ["C", "2i", 0.4211, 0.7894, 0.5019], ["H", "2i", 0.047, 0.313, 0.5625], ["H", "2i", 0.07, 0.951, 0.762], ["H", "2i", 0.091, 0.409, 0.9102], ["H", "2i", 0.097, 0.036, 0.1365], ["H", "2i", 0.178, 0.333, 0.3589], ["H", "2i", 0.21, 0.696, 0.272], ["H", "2i", 0.285, 0.81, 0.6718], ["H", "2i", 0.343, 0.851, 0.973], ["H", "2i", 0.453, 0.189, 0.4825], ["H", "2i", 0.471, 0.608, 0.851], ["P", "2i", 0.1113, 0.7395, 0.9608], ["O", "2i", 0.0316, 0.327, 0.9134], ["O", "2i", 0.2212, 0.5902, 0.9213], ["O", "2i", 0.2395, 0.8604, 0.9989], ["O", "2i", 0.4011, 0.179, 0.0817], ["O", "2i", 0.4186, 0.3774, 0.1895], ["Br", "2i", 0.3848, 0.2444, 0.7371]]}}, "values": {"formation_energy_eV_per_atom": -0.515, "energy_above_hull_meV_per_atom": 172, "cohesive_energy_eV_per_atom": 4.95, "band_gap_eV": 2.64, "gap_is_direct": false, "least_direct_gap_eV": 2.66, "density_g_per_cm3": 1.99, "volume_Å3_per_atom": 9.94, "magnetic_order": "none", "covalent_groups_of_non_metals_per_formula_unit": {"C10H10BrO5P": 1}, "dimensions_of_bonding": 0, "is_polar": false, "nearest_neighbours_Å": {"H–O": 1.0, "C–H": 1.08, "C–O": 1.23, "C–C": 1.35, "P–O": 1.51, "C–Br": 1.89}, "neighbours": {"C1": "2 H at 1.09 Å (108° apart), 1 C at 1.50 Å and 1 P at 1.81 Å (C–C–P 113°)", "C2, C4, C6, C7 and C10": "1 H at 1.08 to 1.09 Å and 2 C at 1.35 to 1.45 Å (C–C–C 118 to 133°)", "C3 and C5": "3 C at 1.35 to 1.50 Å", "C8": "2 O at 1.23 and 1.32 Å (123° apart) and 1 C at 1.48 Å", "C9": "2 C at 1.39 Å (121° apart) and 1 Br at 1.89 Å", "H1, H2, H4, H5, H6, H7 and H9": "1 C at 1.08 to 1.09 Å", "H3, H8 and H10": "1 O at 1.00 to 1.02 Å, facing 1 O at 1.54 to 1.66 Å (O–H···O 174 to 178°)", "P": "3 O (1 at 1.51, 1 at 1.55 and 1 at 1.56 Å) and 1 C at 1.81 Å", "O1 and O3": "1 H at 1.01 to 1.02 Å and 1 P at 1.55 to 1.56 Å", "O2": "1 P at 1.51 Å", "O4": "1 C at 1.23 Å", "O5": "1 H at 1.00 Å and 1 C at 1.32 Å", "Br": "1 C at 1.89 Å"}, "lowest_mixture_of_other_formulas": [{"formula": "C", "share_of_atoms": 0.333}, {"formula": "H3PO4", "space_group": "P2_1/c", "share_of_atoms": 0.296, "formation_energy_eV_per_atom": -1.641, "structure_is_from": "the Materials Project"}, {"formula": "CH4", "space_group": "I-43m", "share_of_atoms": 0.185, "formation_energy_eV_per_atom": -0.258, "structure_is_from": "the Materials Project"}, {"formula": "(H3O)Br", "space_group": "R3m", "share_of_atoms": 0.185, "formation_energy_eV_per_atom": -0.827, "structure_is_from": "the Materials Project"}], "energy_above_that_mixture_meV_per_atom": 172}, "measured": ["Measured at 100 K: a = 7.105 Å, b = 7.870 Å, c = 10.731 Å, α = 70.76°, β = 82.91° and γ = 85.12° (Badkar et al., Organic letters, 2007; COD 1505509). The relaxed volume is 4.4% smaller. In the measured cell, the relaxed fractional coordinates put every atom but H within 0.12 Å of its measured place, and every H within 0.33 Å. A measured place of H is often rough, above all where it was found with X-rays, which hardly see H and put it too near the atom that it is bonded to."], "notes_on_the_results": {"notes": ["DFT reaches this structure both by itself and after a learned potential has taken the relaxation's first steps. No distortion of lower symmetry was looked for, except any that an order of spins or orbitals brings, so the crystal may be unstable against one.", "The strongest bonds, judged by their lengths, form separate C₁₀H₁₀PO₅Br groups, and the shortest contact between those is H–O at 1.54 Å. Between atoms other than H it is O–O at 2.56 Å.", "The formation energy is relative to graphite, H₂ molecules, black P (measured enthalpies usually start from red P or else from white P, which lies higher), O₂ molecules and solid Br₂.", "No moments survive from a start with parallel spins.", "The band gap is indirect, from the zone-boundary point k = (0, 0, 0.5) to the zone-boundary point k = (0, 0.5, 0). The least direct gap lies at the zone-boundary point k = (0, 0, 0.5). Here k is in the reciprocal axes of the conventional cell."]}, "run_times": {"relaxation_and_ground_state": ["The learned potential PET-MAD, first guess at the structure, which DFT may not use (54 atoms): 51 s on 4 vCPUs (AMD EPYC).", "r²SCAN+rVV10 single point, 2 runs (54 atoms, 18 k-points, spin-polarised): 9 to 10 s each on 16 vCPUs (AMD EPYC).", "r²SCAN+rVV10 relaxation, 5 runs (54 atoms): from 10 s (24 k-points, 2 steps) to 46 s (90 k-points, 2 steps) on 16 vCPUs, summing to 2.0 min.", "r²SCAN+rVV10 single point with band energies, 2 runs (54 atoms, 24 k-points): 12 s (bands at 29 k-points) and 23 s (bands at 107 k-points) on 16 vCPUs (AMD EPYC).", "Together these used 50 vCPU-minutes."]}}